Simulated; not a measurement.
{"formula": "CdGa4As4S", "space_group": "R3m", "property": "point defect", "of": {"defect": "In on Cd's site"}, "method": {"name": "r²SCAN supercell at one k-point, searched from several starting structures in PBEsol, corrected for its size, and set against HSE06's band edges", "program": "VASP 6.6.1, with our DFT code for the band edges and the permittivity, and pydefect 0.10.1 for the correction", "known_error": "Twenty donors' levels were 0.15 eV from measured ones on average, but the seven deeper than 0.1 eV were 0.4 off and the worst 1.4; formation energies were 0.5 eV off for Schottky and Frenkel pairs, nearly all in halides, and a like calculation of neutral oxygen vacancies was 0.8 eV off."}, "notes": ["Charges from +1 to −1 were calculated, in a supercell of 70 atoms whose images lie 10.6 Å apart. There, at one mean-value k-point, away from Γ, VASP relaxed ten defect structures with PBEsol, and then, with r²SCAN, the best at each charge that the defect held. A relaxation stops, often at its first step in the second functional, once it is predicted to gain under 4 meV more in the first or 8 meV in the second, and that gain is counted. One that runs out of steps may have up to 50 meV left. The size correction (after Kumagai and Oba) uses a static permittivity of 12.7 to 13.0 by axis.", "Only the nearest neighbours are listed, so longer bonds may be left out."], "structure": {"cell": {"a": 4.02, "c": 49.762}, "sites": [["Cd", "3a", 0, 0, 0], ["Ga", "3a", 0, 0, 0.1997], ["Ga", "3a", 0, 0, 0.4016], ["Ga", "3a", 0, 0, 0.5984], ["Ga", "3a", 0, 0, 0.8006], ["As", "3a", 0, 0, 0.0521], ["As", "3a", 0, 0, 0.2492], ["As", "3a", 0, 0, 0.4512], ["As", "3a", 0, 0, 0.8502], ["S", "3a", 0, 0, 0.6447]], "relaxed_in": "r²SCAN", "starting_structure": "a calculated one from the Materials Project"}, "values": {"host_band_gap_eV": 1.24, "stable_charges": [1, 0], "transition_levels": [{"charges": "+1/0", "above_valence_band_eV": 1.23, "below_conduction_band_eV": 0.01, "kind": "shallow donor"}], "formation_energy_with_fermi_level_at_valence_band_top_eV": {"+1": -0.5, "0": 0.73, "-1": 2.56}, "formation_energy_with_fermi_level_in_mid_gap_eV": 0.12, "growth_for_these_energies": {"favours_the_defect": "most", "chemical_potentials_from_elements_at_0_K_eV": {"In": 0.0, "Cd": -0.19}, "in_equilibrium_with": ["the phases into which the crystal would decompose, in its place", "solid GaAs from the Materials Project", "solid InAs from the Materials Project", "solid GaS from the Materials Project"]}}, "ground_state": {"method": "r²SCAN", "program": "our DFT code", "energy_above_hull_meV_per_atom": 7, "magnetic_order": "none"}, "notes_on_the_results": {"notes": ["Aligned by the mean electrostatic potential, HSE06's valence-band top lies 0.17 eV below r²SCAN's, and its conduction-band bottom 0.22 eV above r²SCAN's, whose gap is 0.85 eV with the supercell's settings. Unless it is said below, a deep level stays put while those edges move, so its depth changes by that edge's shift.", "The level (+1/0) is shallow: no deeper state of its electron was found by a search that began in PBEsol, and a hydrogen-like model with a calculated band mass of 0.08 free-electron masses binds it by under 0.01 eV. No negative state was found to be stable in the gap (though the crossing (+1/−1) lies only 0.29 eV inside the conduction band).", "At a charge of +1, it has 3 S at 2.51 Å and 1 As at 2.60 Å, where Cd had 3 S at 2.56 Å and 1 As at 2.59 Å.", "At a charge of −1 it or the atoms near it can rearrange, but the best such structure that was found misses being stable by 0.58 eV where it comes nearest: it has 2 S at 2.69 Å, 1 As at 2.70 Å and 2 Cd at 3.05 Å, where Cd had 3 S at 2.56 Å and 1 As at 2.59 Å (of which 1 S is now 3.36 Å away), and lies 1.2 Å off the site.", "These energies put the crystal 7 meV per atom above its competing phases of other formulas, which is within the functional's error, so it is taken as level with them, which narrows the chemical potentials' range or fixes them.", "At a charge of −1 the extra electrons spread widely from each of the search's usual starting structures that settled in PBEsol, whose conduction band lies too low. So four distorted starting structures were relaxed again at a k-point where that band lies 0.49 eV higher. The lowest structure that kept those electrons localised was relaxed in r²SCAN at the usual k-point, and kept them there too.", "With the Fermi level less than 0.50 eV above the valence-band top its energy is below zero, so it would form until it had pushed the Fermi level back.", "The remaining notes are on the crystal's structure and ground state.", "At its size, the gap in r²SCAN is typically 20 to 40% too narrow, by our tests, and can be under half the real one."]}, "run_times": {"this_property": ["Our DFT code, r²SCAN single point (10 atoms, 49 k-points): 11 s on 4 vCPUs (AMD EPYC).", "Our DFT code, HSE06 single point (10 atoms, 100 k-points): 47 min on 16 vCPUs (AMD EPYC).", "Our DFT code, r²SCAN single point with band energies (10 atoms, 100 k-points, bands at 4 k-points): 13 s on 4 vCPUs (AMD EPYC).", "Our DFT code, r²SCAN DFPT Γ-point phonons, permittivity and Born charges with their ground state (10 atoms, 121 k-points, 484-point k-mesh for the density and further k-points of its own for the field's response): 3.7 min on 16 vCPUs (AMD EPYC).", "pydefect, finite-size charge corrections, 10 runs: 2 to 3 s each on 4 vCPUs (AMD EPYC), summing to 26 s.", "Its runs, timed or not, include those on the perfect crystal, and any on an element, but not those behind its hull of competing phases."]}}